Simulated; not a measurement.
{"formula": "GaN", "space_group": "F-43m", "property": "the electronic and static permittivities, Born charges and optical vibrations at Γ", "method": {"name": "the dielectric response, starting from the crystal as relaxed in BLYP", "program": "our DFT code", "run_in": "BLYP", "as_run": ["Our DFT code calculated the response to a field and the vibrations at Γ by perturbation theory in BLYP, for the relaxed crystal. The k-mesh may be coarse for the vibrations. It wasn't refined further, since a small error in their forces would change the static permittivity by under 4%."], "by_quantity": ["birefringence: BLYP, of the electrons alone, at long wavelengths; in size", "refractive index: BLYP, of the electrons alone, at long wavelengths"], "in_general": "Perturbation theory gives the electronic permittivity and, except in most magnets, the Born charges. Where it can't take the ground state's functional, another stands in. Harmonic vibrations give the ions' part. Against measurements, r²SCAN's electronic permittivity was typically 5% off (HSE06's 2%), at worst 31% high or 66% low, and the top frequency 3%. Across 120 crystals, r²SCAN's static permittivity was typically 4% off below 20, and 21% above. Our DFT code gives the electrons' response and force constants. A repeat uses VASP. Our own scripts take slopes where runs give only forces or Berry phases, impose symmetry and sum rules, find the modes, and apply Gonze and Lee's formulas.", "caveats": ["In our tests r²SCAN's ε∞ was 7% above measurement in GaAs, but 29% in Cu₂O, whose band edge has d states."]}, "notes": ["Our DFT code calculated the response to a field and the vibrations at Γ by perturbation theory in BLYP, for the relaxed crystal. The k-mesh may be coarse for the vibrations. It wasn't refined further, since a small error in their forces would change the static permittivity by under 4%."], "caution": "Some of these results are doubtful; see the notes after them.", "structure": {"cell": {"a": 4.596}, "sites": [["Ga", "4a", 0, 0, 0], ["N", "4c", 0.25, 0.25, 0.25]], "relaxed_in": "BLYP", "starting_structure": "a calculated one from the Open Quantum Materials Database"}, "values": {"electronic_permittivity": 6.22, "static_permittivity": 11.3, "refractive_index": 2.494, "birefringence": 0, "lowest_optical_vibration_at_Γ_in_cm⁻¹": 498, "highest_vibration_at_Γ_without_the_longitudinal_shift_in_cm⁻¹": 498, "highest_vibration_at_Γ_with_the_longitudinal_shift_in_cm⁻¹": 672}, "notes_on_the_results": {"notes": ["Electronic permittivity ε∞, with the ions held: 6.22. Well below the gap and above the vibrations, the mean gives a refractive index of 2.494. In BLYP, whose gaps are usually too narrow, the least direct gap is only 1.43 eV, so the index and the figures that follow from it may be too large. In our tests r²SCAN's ε∞ was 7% above measurement in GaAs, but 29% in Cu₂O, whose band edge has d states.", "Born charges in e, as means over directions: Ga +2.70, N −2.70.", "Static permittivity, with the ions free and the cell held: 11.3. The ions' part comes from the vibration at 498 cm⁻¹, whose kinetic energy is 83% N and 17% Ga.", "Optical vibrations at Γ, without the longitudinal shift, in cm⁻¹: 498* (×3). Those marked * are infrared-active. With the field that a long polar wave brings, the highest frequency in any direction is 672 cm⁻¹."], "on_the_method": {"caveats": ["In BLYP, whose gaps are usually too narrow, the least direct gap is only 1.43 eV, so the index and the figures that follow from it may be too large."]}}, "run_times": {"this_calculation": ["Our DFT code, BLYP DFPT Γ-point phonons, permittivity and Born charges with their ground state (2 atoms, 10×10×10 k-mesh, 10×10×10 k-mesh for the field's response in a reduced basis): 20 s on 4 vCPUs (AMD EPYC)."]}}